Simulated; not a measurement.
{"material": "amorphous Sc₀.₇Ga₀.₃O₁.₅ on Si", "family": "amorphous insulators on silicon, germanium and other cubic channels", "design": {"channel": "Si", "host": "Sc", "guest": "Ga", "share": 0.3, "nitrogen": 0}, "what": "one periodic stack of amorphous Sc₀.₇Ga₀.₃O₁.₅ and Si(001), with two interfaces", "formula": "Ga15Sc35O91Si88", "method": "A stack is periodic, with two abrupt interfaces on Si(001), and has no native oxide, interlayer, hydrogen or fixed charge. The insulator has just enough extra anions to take the electrons of the faces' cut bonds. The insulator was melted and quenched between the faces by the learned potential PET-MAD, with every mass set to 25 u, under restraints that keep the channel whole, its back bonds free of anions, the anions apart and the film unpolarised. Then r²SCAN relaxed it for up to about eight steps at one k-point, with the channel's inner planes held, and lined up the two sides by the potentials at their atoms. The insulator's edges are medians over 6 cells of the glass alone, which PET-MAD quenched and r²SCAN relaxed. They are from PBE0 with 1/ε∞ of exact exchange, in one snapshot of PET-MAD's zero-point and 300 K vibrations. The channel's edges are HSE06's at r²SCAN's lattice, with the valence edge raised as spin–orbit coupling raises r²SCAN's. The code is our DFT code, but for the channel's lattice and spin–orbit shift and the glass's ε∞, which are VASP's.", "check_against_measurements": {"summary": "This method failed its check, against internal photoemission from one group on 12 channels and photoemission from seven groups on silicon. Between channels, a change in the insulator's conduction edge over the channel's valence edge was 0.68 eV off (root mean square), where 0.5 was allowed and predicting no change gives 0.70. A change of insulator was 0.69 eV off for electrons, against 0.64, and 0.87 for holes, against 0.92. Without silica, both were about twice as far off as predicting no change. Against internal photoemission, the conduction edges of insulators other than silica lay 0.5 eV too low on silicon, on average, and 0.5 eV too high on germanium. Barriers for holes were 0.7 eV too high on average, and Al₂O₃'s and HfO₂'s on silicon 0.9 to 2.3 eV too high. Nine of the alloy channels weren't compared, SiGe among them. The channel's gap, which the barrier for electrons subtracts, is unchecked, as are the density, the permittivity and the bonds.", "properties": {}}, "caveats": ["The potential feels no long-range field, and it sets where the ions near the interface end up, and so the interface's dipole. Melting eight pairs again in r²SCAN moved their mean barriers by up to 0.7 eV, and the standard errors leave that out.", "A stack has a gap if r²SCAN gives it over 0.3 eV at its one k-point. The others are averaged in, and the mean is unsound if they are the majority.", "By our own rule, a cell is partly crystallised if its cations' strongest Bragg peak is over half a perfect crystal's. Glassy ones have 0.15 to 0.4 of it, and some lie between.", "The hybrid's gaps of these glasses can miss those of real films by about 2 eV either way. Silica's is 9.9 eV against a measured 8.9 (Afanas'ev and Stesmans, 2000)."], "against_photoemission": "This very pair wasn't compared. In the check's Sc₂O₃ on Si, the insulator's conduction edge over the channel's valence edge is 0.33 eV below one group's measured value, and the barrier for holes is 0.51 eV above what follows from that group's gap of the insulator. This design may miss by another amount.", "this_stack": {"electron_barrier_ev": 0.808, "hole_barrier_ev": 3.782, "r2scan_gap_at_one_k_point_ev": 1.182}, "mean_of_all_stacks": {"electron_barrier_ev": 1.054, "hole_barrier_ev": 3.539, "percent_with_a_gap": 80.0}, "partly_crystallised": false, "strongest_bragg_peak_of_the_cations": 0.281, "mean_atom_of_the_channel_faces": {"bonds_to_insulator_anions": 2.062, "bonds_to_insulator_cations": 0.0, "bonds_along_the_face": 0.0, "share_with_under_four_bonds": 0.0}, "largest_force_left_ev_angstrom": 0.038, "quench_ps": 13.8, "structure_from_learned_potential": {"lattice_angstrom": [[10.88, 0.0, 0.0], [0.0, 10.88, 0.0], [0.0, 0.0, 31.167]], "sites_fractional": [["Si", 0.0327, 0.0245, 0.4414], ["Si", 0.2325, 0.2361, 0.434], ["Si", 0.9805, 0.4782, 0.436], ["Si", 0.2665, 0.7742, 0.4403], ["Si", 0.4831, 0.975, 0.4319], ["Si", 0.771, 0.2732, 0.4429], ["Si", 0.5234, 0.522, 0.4435], ["Si", 0.7271, 0.7333, 0.438], ["Si", 0.1199, 0.3728, 0.3912], ["Si", 0.3767, 0.1261, 0.3922], ["Si", 0.1263, 0.878, 0.3947], ["Si", 0.3727, 0.6219, 0.3984], ["Si", 0.6272, 0.3777, 0.3974], ["Si", 0.8768, 0.1252, 0.3987], ["Si", 0.6257, 0.8688, 0.3905], ["Si", 0.8723, 0.6249, 0.3949], ["Si", 0.9957, 0.2452, 0.3494], ["Si", 0.2499, 0.0006, 0.349], ["Si", 0.9991, 0.7511, 0.3512], ["Si", 0.2508, 0.5007, 0.3509], ["Si", 0.5034, 0.2541, 0.3509], ["Si", 0.7535, 0.0014, 0.3512], ["Si", 0.4949, 0.7444, 0.3497], ["Si", 0.7493, 0.4998, 0.3502], ["Si", 0.125, 0.125, 0.3054], ["Si", 0.375, 0.375, 0.3054], ["Si", 0.125, 0.625, 0.3054], ["Si", 0.375, 0.875, 0.3054], ["Si", 0.625, 0.125, 0.3054], ["Si", 0.875, 0.375, 0.3054], ["Si", 0.625, 0.625, 0.3054], ["Si", 0.875, 0.875, 0.3054], ["Si", 0.0, 0.0, 0.2618], ["Si", 0.25, 0.25, 0.2618], ["Si", 0.0, 0.5, 0.2618], ["Si", 0.25, 0.75, 0.2618], ["Si", 0.5, 0.0, 0.2618], ["Si", 0.75, 0.25, 0.2618], ["Si", 0.5, 0.5, 0.2618], ["Si", 0.75, 0.75, 0.2618], ["Si", 0.125, 0.375, 0.2182], ["Si", 0.375, 0.125, 0.2182], ["Si", 0.125, 0.875, 0.2182], ["Si", 0.375, 0.625, 0.2182], ["Si", 0.625, 0.375, 0.2182], ["Si", 0.875, 0.125, 0.2182], ["Si", 0.625, 0.875, 0.2182], ["Si", 0.875, 0.625, 0.2182], ["Si", 0.0, 0.25, 0.1745], ["Si", 0.25, 0.0, 0.1745], ["Si", 0.0, 0.75, 0.1745], ["Si", 0.25, 0.5, 0.1745], ["Si", 0.5, 0.25, 0.1745], ["Si", 0.75, 0.0, 0.1745], ["Si", 0.5, 0.75, 0.1745], ["Si", 0.75, 0.5, 0.1745], ["Si", 0.125, 0.125, 0.1309], ["Si", 0.375, 0.375, 0.1309], ["Si", 0.125, 0.625, 0.1309], ["Si", 0.375, 0.875, 0.1309], ["Si", 0.625, 0.125, 0.1309], ["Si", 0.875, 0.375, 0.1309], ["Si", 0.625, 0.625, 0.1309], ["Si", 0.875, 0.875, 0.1309], ["Si", 0.0024, 0.0001, 0.0867], ["Si", 0.2474, 0.254, 0.0874], ["Si", 0.9931, 0.5052, 0.0838], ["Si", 0.2523, 0.7474, 0.0866], ["Si", 0.5016, 0.0016, 0.0863], ["Si", 0.7527, 0.2485, 0.0863], ["Si", 0.5066, 0.5005, 0.088], ["Si", 0.7485, 0.748, 0.0854], ["Si", 0.1319, 0.3872, 0.0421], ["Si", 0.3693, 0.1254, 0.0444], ["Si", 0.1277, 0.8734, 0.0431], ["Si", 0.3917, 0.6311, 0.0442], ["Si", 0.6323, 0.3793, 0.0435], ["Si", 0.8819, 0.1293, 0.0418], ["Si", 0.6319, 0.8804, 0.0416], ["Si", 0.8617, 0.6249, 0.0362], ["Si", 0.0349, 0.236, 0.0011], ["Si", 0.2528, 0.9969, 0.9979], ["Si", 0.986, 0.7691, 0.9987], ["Si", 0.2882, 0.4901, 0.0014], ["Si", 0.4813, 0.2726, 0.0066], ["Si", 0.7825, 0.9799, 0.9986], ["Si", 0.4795, 0.7888, 0.9979], ["Si", 0.7278, 0.4975, 0.9868], ["O", 0.071, 0.0548, 0.8677], ["O", 0.0243, 0.2778, 0.9496], ["Sc", 0.1831, 0.2283, 0.7514], ["O", 0.8159, 0.24, 0.8984], ["Ga", 0.9291, 0.1444, 0.5886], ["O", 0.8445, 0.2827, 0.5707], ["O", 0.8492, 0.0112, 0.8267], ["Ga", 0.9105, 0.7008, 0.5838], ["O", 0.2834, 0.2868, 0.807], ["O", 0.8204, 0.1588, 0.7257], ["O", 0.0783, 0.5231, 0.8955], ["O", 0.0776, 0.8164, 0.7787], ["Ga", 0.851, 0.4351, 0.5946], ["O", 0.5642, 0.7858, 0.6381], ["O", 0.2917, 0.7814, 0.685], ["Ga", 0.0763, 0.468, 0.5295], ["Ga", 0.6972, 0.1949, 0.7669], ["O", 0.9152, 0.4208, 0.6499], ["Sc", 0.4677, 0.9242, 0.7797], ["O", 0.5137, 0.5051, 0.684], ["Sc", 0.1329, 0.5276, 0.7628], ["Sc", 0.3408, 0.4214, 0.6781], ["Sc", 0.3946, 0.9139, 0.9102], ["O", 0.6024, 0.8159, 0.8144], ["O", 0.5864, 0.3262, 0.7577], ["Sc", 0.4146, 0.3909, 0.7739], ["Sc", 0.1277, 0.1298, 0.9235], ["O", 0.6253, 0.6303, 0.455], ["Sc", 0.6586, 0.4952, 0.7334], ["Sc", 0.1928, 0.1727, 0.5325], ["O", 0.296, 0.5185, 0.7315], ["Ga", 0.1649, 0.6562, 0.9206], ["Sc", 0.9014, 0.7114, 0.7635], ["O", 0.2175, 0.7572, 0.489], ["O", 0.3589, 0.4449, 0.8929], ["O", 0.9272, 0.1391, 0.6489], ["O", 0.95, 0.5417, 0.5633], ["O", 0.1394, 0.0682, 0.7813], ["O", 0.7826, 0.8058, 0.4786], ["Sc", 0.1941, 0.916, 0.7403], ["Sc", 0.8775, 0.4244, 0.7949], ["Sc", 0.4186, 0.2828, 0.9132], ["O", 0.4329, 0.2894, 0.6438], ["Ga", 0.2992, 0.5974, 0.5887], ["Sc", 0.405, 0.1267, 0.6859], ["Ga", 0.4619, 0.9815, 0.5273], ["O", 0.5753, 0.3026, 0.8833], ["O", 0.2526, 0.7639, 0.5955], ["O", 0.9662, 0.687, 0.6386], ["O", 0.3273, 0.9397, 0.8414], ["Ga", 0.7361, 0.9161, 0.798], ["O", 0.7484, 0.5783, 0.786], ["Sc", 0.0056, 0.9059, 0.8302], ["Sc", 0.2444, 0.7432, 0.8308], ["O", 0.989, 0.5763, 0.8001], ["Ga", 0.475, 0.1978, 0.5946], ["O", 0.513, 0.0456, 0.6374], ["O", 0.0519, 0.5326, 0.477], ["O", 0.2883, 0.0253, 0.6509], ["O", 0.3581, 0.0277, 0.7394], ["O", 0.0502, 0.3608, 0.7574], ["O", 0.3487, 0.2844, 0.7236], ["O", 0.2948, 0.9997, 0.535], ["O", 0.2561, 0.216, 0.8903], ["Sc", 0.4062, 0.6803, 0.7295], ["Sc", 0.9365, 0.2886, 0.6982], ["O", 0.8435, 0.4823, 0.8651], ["O", 0.3739, 0.8941, 0.9939], ["O", 0.1383, 0.1302, 0.4555], ["O", 0.0026, 0.9742, 0.4895], ["O", 0.0016, 0.8122, 0.5539], ["Sc", 0.5659, 0.4439, 0.6223], ["O", 0.082, 0.3073, 0.541], ["Sc", 0.6544, 0.9578, 0.6036], ["O", 0.0607, 0.9476, 0.6927], ["O", 0.0454, 0.7195, 0.9548], ["O", 0.5407, 0.2232, 0.9622], ["Sc", 0.6767, 0.8025, 0.6921], ["O", 0.3524, 0.2589, 0.5573], ["Ga", 0.7023, 0.2041, 0.5449], ["O", 0.7322, 0.0311, 0.9543], ["O", 0.8875, 0.8777, 0.9864], ["O", 0.4969, 0.0535, 0.9], ["Sc", 0.6506, 0.1446, 0.916], ["Sc", 0.2387, 0.1014, 0.8358], ["Ga", 0.6129, 0.6452, 0.8151], ["O", 0.7158, 0.5391, 0.6045], ["O", 0.8777, 0.3773, 0.4526], ["O", 0.6093, 0.5254, 0.9541], ["O", 0.0865, 0.766, 0.8661], ["O", 0.0359, 0.6235, 0.7144], ["O", 0.8645, 0.7756, 0.8242], ["Sc", 0.1138, 0.08, 0.6497], ["Sc", 0.6852, 0.4412, 0.8963], ["O", 0.0869, 0.0839, 0.5825], ["Sc", 0.3869, 0.8744, 0.6324], ["O", 0.0315, 0.3151, 0.8573], ["O", 0.6073, 0.3066, 0.5824], ["O", 0.2737, 0.577, 0.9592], ["O", 0.8272, 0.4169, 0.7296], ["Ga", 0.3571, 0.3934, 0.519], ["O", 0.3755, 0.3698, 0.9843], ["O", 0.7559, 0.9369, 0.6574], ["O", 0.1213, 0.2227, 0.6902], ["O", 0.8018, 0.2629, 0.8069], ["O", 0.5383, 0.0166, 0.4777], ["O", 0.2483, 0.9963, 0.9427], ["O", 0.5, 0.7646, 0.9463], ["O", 0.3133, 0.7202, 0.8921], ["O", 0.7177, 0.2245, 0.4879], ["O", 0.2785, 0.2927, 0.4796], ["O", 0.1296, 0.1193, 0.9912], ["Sc", 0.4499, 0.6002, 0.916], ["O", 0.8213, 0.4408, 0.9504], ["O", 0.3787, 0.8736, 0.4452], ["O", 0.2339, 0.5537, 0.8173], ["O", 0.7632, 0.7886, 0.5736], ["O", 0.5071, 0.856, 0.5653], ["O", 0.8008, 0.0491, 0.5632], ["O", 0.5085, 0.5673, 0.7733], ["O", 0.5822, 0.5826, 0.8686], ["Ga", 0.9414, 0.3796, 0.9075], ["Sc", 0.6016, 0.6979, 0.5826], ["Sc", 0.9076, 0.1745, 0.8493], ["O", 0.7664, 0.6425, 0.702], ["O", 0.8058, 0.8702, 0.7427], ["Sc", 0.1755, 0.8546, 0.5387], ["Ga", 0.9029, 0.5695, 0.6785], ["Sc", 0.8636, 0.9003, 0.5232], ["O", 0.4652, 0.5648, 0.589], ["Sc", 0.2043, 0.407, 0.8592], ["O", 0.3255, 0.7882, 0.7731], ["O", 0.2338, 0.5398, 0.6405], ["O", 0.2449, 0.5106, 0.542], ["O", 0.4783, 0.4691, 0.4897], ["Sc", 0.1452, 0.692, 0.6613], ["O", 0.5664, 0.0903, 0.5585], ["Sc", 0.8768, 0.004, 0.6976], ["O", 0.6215, 0.0452, 0.7797], ["O", 0.5332, 0.8149, 0.7292], ["Sc", 0.9508, 0.6362, 0.8588]]}, "structure_after_r2scan": {"lattice_angstrom": [[10.88, 0.0, 0.0], [0.0, 10.88, 0.0], [0.0, 0.0, 31.167]], "sites_fractional": [["Si", 0.0265, 0.0229, 0.4397], ["Si", 0.2244, 0.2356, 0.4304], ["Si", 0.9737, 0.4769, 0.4339], ["Si", 0.2639, 0.7748, 0.4395], ["Si", 0.4806, 0.9754, 0.4345], ["Si", 0.7675, 0.2716, 0.4416], ["Si", 0.5188, 0.5239, 0.441], ["Si", 0.7232, 0.7317, 0.4362], ["Si", 0.1143, 0.3738, 0.3892], ["Si", 0.3758, 0.1253, 0.3933], ["Si", 0.1234, 0.8771, 0.3946], ["Si", 0.3692, 0.6235, 0.3976], ["Si", 0.6237, 0.3769, 0.3972], ["Si", 0.8722, 0.1244, 0.398], ["Si", 0.6217, 0.8716, 0.3914], ["Si", 0.8686, 0.625, 0.3938], ["Si", 0.9928, 0.2429, 0.3484], ["Si", 0.2494, 0.9997, 0.3492], ["Si", 0.998, 0.7498, 0.3506], ["Si", 0.2497, 0.5001, 0.3501], ["Si", 0.5017, 0.2524, 0.3506], ["Si", 0.751, 0.9999, 0.3506], ["Si", 0.4938, 0.7454, 0.3495], ["Si", 0.747, 0.498, 0.3497], ["Si", 0.125, 0.125, 0.3054], ["Si", 0.375, 0.375, 0.3054], ["Si", 0.125, 0.625, 0.3054], ["Si", 0.375, 0.875, 0.3054], ["Si", 0.625, 0.125, 0.3054], ["Si", 0.875, 0.375, 0.3054], ["Si", 0.625, 0.625, 0.3054], ["Si", 0.875, 0.875, 0.3054], ["Si", 0.0, 0.0, 0.2618], ["Si", 0.25, 0.25, 0.2618], ["Si", 0.0, 0.5, 0.2618], ["Si", 0.25, 0.75, 0.2618], ["Si", 0.5, 0.0, 0.2618], ["Si", 0.75, 0.25, 0.2618], ["Si", 0.5, 0.5, 0.2618], ["Si", 0.75, 0.75, 0.2618], ["Si", 0.125, 0.375, 0.2182], ["Si", 0.375, 0.125, 0.2182], ["Si", 0.125, 0.875, 0.2182], ["Si", 0.375, 0.625, 0.2182], ["Si", 0.625, 0.375, 0.2182], ["Si", 0.875, 0.125, 0.2182], ["Si", 0.625, 0.875, 0.2182], ["Si", 0.875, 0.625, 0.2182], ["Si", 0.0, 0.25, 0.1745], ["Si", 0.25, 0.0, 0.1745], ["Si", 0.0, 0.75, 0.1745], ["Si", 0.25, 0.5, 0.1745], ["Si", 0.5, 0.25, 0.1745], ["Si", 0.75, 0.0, 0.1745], ["Si", 0.5, 0.75, 0.1745], ["Si", 0.75, 0.5, 0.1745], ["Si", 0.125, 0.125, 0.1309], ["Si", 0.375, 0.375, 0.1309], ["Si", 0.125, 0.625, 0.1309], ["Si", 0.375, 0.875, 0.1309], ["Si", 0.625, 0.125, 0.1309], ["Si", 0.875, 0.375, 0.1309], ["Si", 0.625, 0.625, 0.1309], ["Si", 0.875, 0.875, 0.1309], ["Si", 0.0036, 0.999, 0.0865], ["Si", 0.248, 0.2515, 0.0877], ["Si", 0.9927, 0.5041, 0.0838], ["Si", 0.2521, 0.7473, 0.0868], ["Si", 0.5022, 0.9996, 0.0865], ["Si", 0.754, 0.2472, 0.0864], ["Si", 0.5086, 0.4991, 0.0879], ["Si", 0.7495, 0.747, 0.0851], ["Si", 0.1298, 0.3831, 0.0426], ["Si", 0.3676, 0.1199, 0.0447], ["Si", 0.1279, 0.871, 0.0424], ["Si", 0.3911, 0.629, 0.0451], ["Si", 0.6322, 0.3745, 0.0429], ["Si", 0.8819, 0.1273, 0.0415], ["Si", 0.6319, 0.8795, 0.0413], ["Si", 0.8617, 0.6224, 0.0352], ["Si", 0.0348, 0.2324, 0.0009], ["Si", 0.2509, 0.9948, 0.9971], ["Si", 0.9862, 0.7674, 0.9979], ["Si", 0.289, 0.4832, 0.0041], ["Si", 0.4807, 0.2647, 0.0076], ["Si", 0.7838, 0.9784, 0.9984], ["Si", 0.48, 0.7839, 0.9989], ["Si", 0.7276, 0.4912, 0.9864], ["O", 0.0687, 0.0505, 0.8655], ["O", 0.0219, 0.2726, 0.9488], ["Sc", 0.1809, 0.2164, 0.7497], ["O", 0.8047, 0.2434, 0.897], ["Ga", 0.9151, 0.1408, 0.5879], ["O", 0.8224, 0.2772, 0.5743], ["O", 0.845, 0.0071, 0.825], ["Ga", 0.9003, 0.7001, 0.5815], ["O", 0.2809, 0.2771, 0.8048], ["O", 0.8183, 0.149, 0.7246], ["O", 0.0769, 0.5213, 0.8948], ["O", 0.0552, 0.817, 0.7693], ["Ga", 0.846, 0.4329, 0.5931], ["O", 0.5636, 0.7599, 0.6375], ["O", 0.2844, 0.7723, 0.6848], ["Ga", 0.0624, 0.4667, 0.5262], ["Ga", 0.6962, 0.1828, 0.7662], ["O", 0.9087, 0.4162, 0.6486], ["Sc", 0.4618, 0.9124, 0.7785], ["O", 0.5109, 0.4853, 0.682], ["Sc", 0.1293, 0.5187, 0.761], ["Sc", 0.3381, 0.4068, 0.6763], ["Sc", 0.3933, 0.899, 0.9158], ["O", 0.5971, 0.8032, 0.8127], ["O", 0.5857, 0.3138, 0.7562], ["Sc", 0.4131, 0.3761, 0.771], ["Sc", 0.124, 0.1246, 0.9221], ["O", 0.6221, 0.6294, 0.4543], ["Sc", 0.6558, 0.4845, 0.7321], ["Sc", 0.171, 0.1718, 0.5269], ["O", 0.2945, 0.5007, 0.7304], ["Ga", 0.1663, 0.6426, 0.9241], ["Sc", 0.8987, 0.7086, 0.7601], ["O", 0.213, 0.7553, 0.4883], ["O", 0.3515, 0.442, 0.8932], ["O", 0.9216, 0.1329, 0.6479], ["O", 0.939, 0.5405, 0.561], ["O", 0.138, 0.0557, 0.7802], ["O", 0.7804, 0.8036, 0.477], ["Sc", 0.1901, 0.904, 0.7362], ["Sc", 0.8731, 0.4191, 0.7935], ["Sc", 0.4108, 0.2832, 0.9155], ["O", 0.4329, 0.2732, 0.6398], ["Ga", 0.2896, 0.5897, 0.5869], ["Sc", 0.4079, 0.1088, 0.6831], ["Ga", 0.448, 0.977, 0.53], ["O", 0.5651, 0.2943, 0.8841], ["O", 0.2396, 0.7542, 0.5952], ["O", 0.9606, 0.6817, 0.6357], ["O", 0.3254, 0.9289, 0.8381], ["Ga", 0.732, 0.9056, 0.7979], ["O", 0.7418, 0.5641, 0.7853], ["Sc", 0.0049, 0.9071, 0.824], ["Sc", 0.2501, 0.7353, 0.8331], ["O", 0.9847, 0.5722, 0.7973], ["Ga", 0.4516, 0.2191, 0.5842], ["O", 0.5217, 0.9963, 0.6507], ["O", 0.0441, 0.5357, 0.4745], ["O", 0.2886, 0.0215, 0.6448], ["O", 0.3532, 0.0126, 0.7363], ["O", 0.0489, 0.3515, 0.7567], ["O", 0.3484, 0.2688, 0.7209], ["O", 0.2813, 0.0004, 0.5342], ["O", 0.2557, 0.2092, 0.8892], ["Sc", 0.3982, 0.6682, 0.7294], ["Sc", 0.9327, 0.281, 0.6969], ["O", 0.8441, 0.4804, 0.8641], ["O", 0.3752, 0.8904, 0.989], ["O", 0.1321, 0.1296, 0.4533], ["O", 0.9968, 0.9776, 0.4888], ["O", 0.9918, 0.8118, 0.5523], ["Sc", 0.5612, 0.4392, 0.6191], ["O", 0.0585, 0.305, 0.5369], ["Sc", 0.6498, 0.948, 0.6051], ["O", 0.061, 0.9437, 0.6879], ["O", 0.0466, 0.7228, 0.9528], ["O", 0.5331, 0.2118, 0.9624], ["Sc", 0.6704, 0.7955, 0.6909], ["O", 0.3231, 0.2693, 0.5527], ["Ga", 0.6885, 0.2011, 0.5432], ["O", 0.7352, 0.031, 0.9538], ["O", 0.8882, 0.876, 0.9851], ["O", 0.4984, 0.0309, 0.9003], ["Sc", 0.6411, 0.1346, 0.9157], ["Sc", 0.2386, 0.0909, 0.8352], ["Ga", 0.6084, 0.6325, 0.8143], ["O", 0.7089, 0.5351, 0.6026], ["O", 0.8725, 0.3766, 0.4524], ["O", 0.6077, 0.5119, 0.9528], ["O", 0.0855, 0.7665, 0.858], ["O", 0.036, 0.6125, 0.711], ["O", 0.8599, 0.7719, 0.821], ["Sc", 0.1122, 0.0768, 0.646], ["Sc", 0.6866, 0.4269, 0.8952], ["O", 0.073, 0.0849, 0.5796], ["Sc", 0.3898, 0.8625, 0.6339], ["O", 0.0279, 0.309, 0.8578], ["O", 0.5848, 0.3193, 0.5703], ["O", 0.2736, 0.5665, 0.961], ["O", 0.8237, 0.407, 0.7286], ["Ga", 0.3402, 0.4011, 0.5132], ["O", 0.3757, 0.3643, 0.9854], ["O", 0.7641, 0.9183, 0.6544], ["O", 0.1172, 0.2155, 0.6885], ["O", 0.7982, 0.2567, 0.806], ["O", 0.5329, 0.0127, 0.4819], ["O", 0.2438, 0.9933, 0.9419], ["O", 0.5041, 0.752, 0.9477], ["O", 0.3094, 0.7129, 0.8948], ["O", 0.7155, 0.2168, 0.4865], ["O", 0.2631, 0.2967, 0.4761], ["O", 0.1307, 0.1173, 0.9902], ["Sc", 0.454, 0.5897, 0.9173], ["O", 0.8236, 0.4411, 0.9494], ["O", 0.3763, 0.8731, 0.4471], ["O", 0.2284, 0.546, 0.8164], ["O", 0.7523, 0.7861, 0.5712], ["O", 0.4923, 0.8528, 0.5689], ["O", 0.7847, 0.0469, 0.5625], ["O", 0.5036, 0.5548, 0.7721], ["O", 0.5784, 0.5704, 0.8679], ["Ga", 0.9411, 0.3786, 0.9072], ["Sc", 0.5934, 0.6904, 0.5803], ["Sc", 0.9004, 0.1705, 0.8498], ["O", 0.7654, 0.6366, 0.7018], ["O", 0.7965, 0.8657, 0.7408], ["Sc", 0.1669, 0.8512, 0.5375], ["Ga", 0.9001, 0.566, 0.6761], ["Sc", 0.8552, 0.9018, 0.521], ["O", 0.4558, 0.5582, 0.5871], ["Sc", 0.2017, 0.4005, 0.8578], ["O", 0.315, 0.775, 0.7719], ["O", 0.2317, 0.5301, 0.6396], ["O", 0.2292, 0.5111, 0.5396], ["O", 0.4676, 0.4733, 0.4871], ["Sc", 0.1417, 0.6853, 0.6571], ["O", 0.5453, 0.0885, 0.5651], ["Sc", 0.8767, 0.9938, 0.6956], ["O", 0.6166, 0.0344, 0.7792], ["O", 0.5255, 0.7991, 0.7286], ["Sc", 0.9505, 0.6355, 0.8561]]}, "definitions": "The barrier for holes is the channel's valence edge less the insulator's, and that for electrons is the insulator's conduction edge less the channel's. By our own rule, the glass's valence edge passes over one filled level for every 20 anions, which in oxides usually puts it 0.2 to 0.7 eV under the highest, and with nitrogen can put it further. Its conduction edge passes over up to as many empty levels that are spread over fewer than ten atoms.", "run_times": ["r²SCAN and HSE06 on the channel's crystal in our DFT code (8 atoms): 26 s on 16 vCPUs (Intel Xeon).", "melt, quench and vibrations of the glass with PET-MAD, 6 runs (110 atoms): 2,546 to 2,725 s each on 4 vCPUs (Intel Xeon).", "r²SCAN relaxation of the glass in our DFT code, 6 runs (110 atoms): 106 to 721 s each on 16 vCPUs (AMD EPYC, Intel Xeon).", "levels of the glass in our DFT code, once with HSE06 and twice with dielectric-dependent PBE0, 6 runs (110 atoms): 258 to 551 s each on 16 vCPUs (AMD EPYC, Intel Xeon).", "melt and quench of the insulator on the channel with PET-MAD, 10 runs (229 atoms): 503 to 1,464 s each on 16 vCPUs (AMD EPYC, Intel Xeon).", "r²SCAN relaxation of the stack in our DFT code, 10 runs (229 atoms): 102 to 337 s each on 16 vCPUs (AMD EPYC, Intel Xeon)."]}